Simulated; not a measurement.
{"formula": "MgCu2", "space_group": "Fd-3m", "property": "relaxed structure and ground state", "method": {"name": "LAK", "program": "VASP 6.6.1", "in_general": "The crystal is relaxed with density functional theory in VASP, a plane-wave PAW code, using LAK, a meta-GGA functional, with spin. DFT starts from a learned potential's guess (PET-MAD or PET-OMat) where that lies near the starting structure, and from the starting structure too where the guess goes far. A few collinear magnetic orders are tried wherever a moment survives, and the relaxation keeps the starting symmetry unless such an order lowers it. All this is at 0 K, for perfectly ordered crystals, without zero-point energy, spin–orbit coupling, a Hubbard U or long-range dispersion forces. VASP gives the energies, forces and stresses, and our own optimiser moves the atoms and the cell, with the stress corrected for the finite cutoff."}, "values": {"volume_Å3_per_atom": 14.71, "density_g_per_cm3": 5.7, "formation_energy_eV_per_atom": -0.099, "band_gap_eV": 0.0, "magnetic_order": "none"}, "structure": {"origin_choice": 2, "cell": {"a": 7.068}, "sites": [["Mg", "8a", 0.125, 0.125, 0.125], ["Cu", "16d", 0.5, 0.5, 0.5]], "relaxed_in": "LAK", "starting_structure": "a measured one from the Crystallography Open Database", "before_relaxation": {"space_group": "Fd-3m", "origin_choice": 2, "cell": {"a": 7.021}, "sites": [["Mg", "8a", 0.125, 0.125, 0.125], ["Cu", "16d", 0.5, 0.5, 0.5]]}}, "measured": ["Measured at an unlisted temperature: a = 7.021 Å (Zeitschrift für Metallkunde 43, 396, 1952; COD 1524810). The relaxed volume is 2.0% larger."], "notes_on_the_results": {"notes": ["Relaxed MgCu₂: space group Fd-3m, 6 atoms in the primitive cell, 14.71 Å³ per atom, 5.70 g/cm³", "Neighbours: Mg has 12 Cu at 2.93 Å and 4 Mg at 3.06 Å. Cu has 6 Cu at 2.50 Å and 6 Mg at 2.93 Å [icosahedron].", "Formation energy: −0.099 eV per atom, from hcp Mg (space group P6_3/mmc) and fcc Cu (space group Fm-3m).", "Magnetism: no moments. No lower state came from starting with parallel spins.", "Band gap (LAK): none, so it is a metal. The density of states at the Fermi level, averaged over about 0.1 eV, is 0.39 per eV per atom."]}, "run_times": {"this_calculation": ["VASP, LAK single point, 4 runs (6 atoms): from 37 s (7×7×7 k-mesh, light settings) to 88 s (7×7×7 k-mesh, spin-polarised, light settings) on 4 vCPUs (Intel Xeon), summing to 4.0 min.", "The learned potential PET-OMat, finite-difference Hessian to precondition DFT's relaxation (6 atoms): 8 s on 4 vCPUs (Intel Xeon).", "VASP, LAK relaxation (6 atoms, 6×6×6 k-mesh, 3 steps): 2.2 min on 4 vCPUs (Intel Xeon).", "VASP, LAK single point with band energies (6 atoms, 8×8×8 k-mesh, bands at 68 k-points): 2.1 min on 4 vCPUs (Intel Xeon).", "Together these used 34 vCPU-minutes."]}}